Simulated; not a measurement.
{"formula": "Y2CoNiC", "space_group": "P4/mmm", "property": "optical response and colour of a metal", "method": {"name": "r²SCAN", "program": "dft", "known_error": "In our tests on 21 metals, its reflectance near 633 nm missed the measured one by 4 percentage points in the median, but by 19 to 28 in copper, TiN and AuAl₂, and in an earlier test by 38 in VN."}, "notes": ["The spectrum is that of independent particles, without local fields or spin–orbit coupling. The free electrons' damping isn't calculated, but taken as 0.1 eV. The transitions between bands are smeared by 0.1 eV, and their lifetimes, which would smooth peaks and dips, are left out.", "A reflectance is a flat surface's at normal incidence, and the colour is that of its mirror reflection in daylight. They and ε are means over polarisations. The film is free-standing and has that mean ε, and the sunlight is AM1.5G. The sphere is far smaller than the wavelength, and a value for a range is a mean over photon energy.", "These are the figures of the magnetic order that is given, and can change much with that order. The plasma energy and colour can be far off if the moments are false.", "The lowest plasmon is taken as the first energy at which ε₁ rises through zero with an ε₂ under 2, or under 5 if that zero is sharp. The strongest peak of energy loss can lie far higher. Over 8 eV ε₁ often grazes zero, so the plasmon can be many eV wide, and another zero could have counted. Its energy hasn't been tested against measurement.", "The remaining notes are on the crystal's structure and ground state.", "r²SCAN puts the magnetic metals Cr, Fe and Co too low in energy beside many of their compounds, so one that has been made can seem unstable, most of all where that element is among its competing phases.", "r²SCAN can give a metal moments that are too large, or that the real one lacks, and can choose the wrong order."], "values": {"unscreened_plasma_energy_of_free_electrons_eV": 3.45, "least_unscreened_plasma_energy_over_polarisations_eV": 3.39, "polarisation_of_plasmon_and_onset": "none, as they are those of the mean ε", "lowest_plasmon_eV": 14.33, "interband_onset_eV": null, "reflectance_percent": {"450 nm": 46, "550 nm": 47, "633 nm": 49, "650 nm": 50}, "permittivity_at_633_nm": {"ε1": 0.01, "ε2": 15}, "interband_ε2": {"0.5 eV": 41, "0.75 eV": 35, "1 eV": 23, "1.25 eV": 22, "1.5 eV": 19, "2 eV": 14, "3 eV": 10, "5 eV": 5.9}, "colour_CIELAB": {"L*": 74, "a*": 0, "b*": 2, "C*": 2}, "sunlight_absorbed_by_an_opaque_piece_percent": 47, "daylight_through_a_10_nm_film_percent": 30, "width_of_hyperbolic_range_eV": 0.0, "absorption_of_a_small_sphere_in_water_um2_per_um3": {"400 to 700 nm": 18, "700 to 1350 nm": 7.0}, "mean_interband_ε2_from_800_to_2500_nm": 27}, "structure": {"cell": {"a": 4.914, "c": 3.563}, "sites": [["Y", "2e", 0, 0.5, 0.5], ["Co", "1a", 0, 0, 0], ["Ni", "1c", 0.5, 0.5, 0], ["C", "1b", 0, 0, 0.5]], "relaxed_in": "r²SCAN", "starting_structure": "a calculated one from the Alexandria database"}, "ground_state": {"method": "r²SCAN", "program": "dft", "energy_above_hull_meV_per_atom": 85, "magnetic_order": "antiferromagnetic"}, "notes_on_the_results": {"notes": ["The free electrons' plasma energy is 3.45 eV (3.4 across c and 3.6 along c). The mean ε₁ first rises through zero at 1.12 eV, but with an ε₂ of 23 that is too damped to count as a plasmon. The lowest zero that is sharp, or has little loss, is the plasmon at 14.33 eV.", "The mean ε₂ of the transitions between bands is already over 1 at 0.3 eV, the lowest energy that is looked at, so no onset is given. A clear window, in which it stays under 1 just above the plasmon, is looked for only where the plasmon lies under 5 eV.", "At 633 nm, by axis, ε is −0.74 + 13i across c and 1.5 + 19i along c. Depending on the polarisation, it reflects 47% across c and 52% along c, a contrast of 5 points.", "The absorption of a small sphere of it in water has no strong, clear peak between 0.5 and 5 eV, but rises to 80 μm² per μm³ by 5 eV. The sphere's plasmon needs ε₁ near −3.5 and a small ε₂.", "From 2.22 eV to 4.15 eV, ε₁ is negative for one polarisation and positive for another, and that is the widest of several such stretches. But to count as hyperbolic it has to be larger in size than ε₂ in both, and no such range is 0.05 eV wide. Within that stretch it comes nearest at 3.36 eV, where ε is 2.5 + 9.3i across c and −5.5 + 9.3i along c."]}, "run_times": {"this_property": ["r²SCAN single point with independent-particle optics (10 atoms, 490 k-points, 245-point k-mesh for the optics, 154 bands, k·p interpolation between the k-points, spin-polarised): 2.2 min on 4 vCPUs (AMD EPYC)."]}}